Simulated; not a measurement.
{"property": "capture of carriers at a defect's level", "host": "α-Al₂O₃", "formula": "Al2O3", "space_group": "R-3c", "defect": "Ca on a site of Al", "symbol": "Ca_Al", "level": "(0/-1)", "series": ["Capture at the levels of Ca_Al in α-Al₂O₃", "Capture at the (0/-1) level of Ca_Al in α-Al₂O₃, alone and with a neighbouring defect", "Capture at the (0/-1) level of defects on a site of Al in α-Al₂O₃", "Capture at the (0/-1) level of Ca on a cation's site, in several hosts"], "method": "Every value is calculated by DFT, and not measured, in our plane-wave PAW DFT code. Each is under its method's name: the screened hybrid HSE06; DD-r²SCAN, which is r²SCAN with a share of 1/ε∞ = 0.322 of unscreened exact exchange; the middle-range hybrid HISS; or plain r²SCAN, whose gap is too narrow. The cell has 190 sites, on r²SCAN's lattice, with one mean-value k-point and smooth cutoffs centred on 510 eV (HSE06 and HISS) and 540 eV (DD-r²SCAN and r²SCAN). Each charge's start came from a search of many sites, shapes and spins in r²SCAN and HSE06, on an earlier build. HSE06 relaxed those starts. To find two states that a downhill path joins, one charge's structure is then given the other charge and relaxed. Each method relaxed both states at those spins, and followed each along the line through the minima, with closed shells kept unpolarised. Lower electronic states were searched for at both minima's structures, and not at the other points. The points take a looser SCF tolerance than the default, which moved a test's energy by under 0.2 meV. Where the carrier leaves its orbital on the defect, the difference of the two curves is extended as a straight line. Levels have Kumagai and Oba's correction (Phys. Rev. B 89, 195205), and count from that method's own band edges. The ions beyond the cell are added, as a second vibration that a point charge displaces, to the relaxation energies, Huang–Rhys factors, light, barriers and cross-sections. Cross-sections follow Alkauskas, Yan and Van de Walle (Phys. Rev. B 90, 075202), on each method's anharmonic curves. All take HSE06's electron–phonon coupling with the bands within 26 meV of the edge, uncorrected for the cell's charge, and a point charge's Sommerfeld factor at HSE06's harmonic mean mass. That analysis is by our own code. There is no spin–orbit coupling, dispersion term, vibrational entropy or narrowing of the gap by vibrations.", "lab_check": {"result": "This kind missed most of the marks that were set before it was compared with measurements. Only its levels passed. The figures are HSE06's, mostly for Si, Ge and GaN, and no gate oxide or silicon nitride was checked.", "levels": "Passed in HSE06 and DD-r²SCAN, and missed in the other two. 55 of 57 were found, and missed by 0.13 eV on average (10% of the gap), and by up to 0.67. DD-r²SCAN's missed by 0.13, HISS's by 0.18 and r²SCAN's by 0.28. Differences within a host missed by 0.14 eV, which is 90% of their mean size, though those over 0.2 eV had the right sign in 93% of pairs. The only three in oxides (Ga₂O₃ and ZnO) were all about 0.4 eV too shallow (34 to 71% of their depth). HSE06's gaps of GaN and AlN are 8% too narrow, and the other hybrids' 5 to 16% too wide. Oxides' gaps may be further off.", "relaxation_energies": "Missed. 20 were too large by 0.17 eV on average (53% of the measured mean), as an offset and not a factor, and the other hybrids' were larger still. In GaN about 0.07 eV of that comes from how the measured ones are defined. Changes within a host were good to 28%, and those over 0.1 eV had the right sign in 96% of pairs. Ten phonon energies were 37% too low, largely as they leave out the ions beyond the cell.", "light": "Missed. All 16 energies were too low, by 0.45 eV on average (17%; DD-r²SCAN's missed by 12% and HISS's by 11%) and by up to 1.3 in ZnO, though changes over 0.2 eV within a host all had the right sign. Ten widths in GaN were within 11% on average, but their order was unreliable.", "cross_sections": "Missed badly. 30 of 44 got a value. The 16 that release under three times their relaxation energy were off by a median factor of 10, and by up to 10⁵. The other 14 were off by a median factor of about 6,000, and by up to 10¹⁰ or more, nearly all too low, as were all 7 at attractive centres.", "barriers": "Missed. The cross-sections' own had a value for only 11, which missed by 0.02 eV on average, or as much as their size. Of the 16 classical barriers on the curves, 8 were under 0.1 eV, and the rest were 0.12 to 2.3 eV. So a high barrier or a small cross-section here doesn't show that the real capture is slow."}, "known_error": "A random sample, of 69 levels of 25 defects, was repeated in HSE06 in a cell about twice as large, at one k-point. In gaps over 2 eV the levels moved by 0.3% of the gap on average, the relaxation energies by 1.5% of their mean and the barriers by 5% of theirs. In narrower gaps those were 1.3%, 7% and 27%, the last mostly in a few cases. Cross-sections typically moved under twofold, but at worst by over 10⁵ (in Ge). By the later, fuller set of those repeats, about one in nine distances between the minima, and one in seven Huang–Rhys factors, moved by 10% or more. Searching 26 crossings in all coordinates changed their barriers by about 20% of their mean, and lowered 5 by over 0.1 eV. In a small cell, VASP's HSE06 repeated 172 sums of the two relaxation energies to 0.3% of their mean in the wider gaps, and to 0.5% in the narrower. In one more it ended in another electronic state, and was 55% higher. A barrier that rests on an extended curve is rough. Searching 61 defects again, with three times the random moves, found a lower state at 7 of their 183 stable charges (4%).", "definitions": "Q is the mass-weighted distance along the straight line from the higher charge's minimum (x = 0) to the lower's (x = 1). A charge's relaxation energy is its energy at the other's structure above its own minimum. Its phonon energy is from the cell's curvature along Q about that minimum, and its Huang–Rhys factor counts the phonons in its relaxation. A barrier on the curves is the least classical energy at which the two states meet, with the carrier at its band's edge. Tunnelling or a crossing off the line can make a real activation energy far lower, and a repulsive centre's field adds to it. Marcus's is (released − λ)²/4λ, for the mean relaxation energy λ, where the two are within twofold. A capture is inverted if it releases more than the final charge's relaxation energy. Light's energies are vertical ones, between the level and that band's edge. They're given where they lie in the gap and both charges keep the carrier on the defect, and don't show that it glows. A width is at half height, for a Gaussian. It takes one vibration along the line for all those in the cell, and so is narrower than they would give wherever soft and stiff ones both take part. A cross-section is for direct capture by many phonons alone, into one final structure, and is the coefficient over √(3kT/m), with the density-of-states mass. It leaves out capture through excited or hydrogen-like states, other vibrations, Auger capture and light, so a real one can be far larger. The carrier is taken to be in its band, though many oxides trap holes by themselves. A host's atom between the sites, with an empty site beside it, has sometimes just swung aside by about 1 Å, with its bonds whole. A small v is a vacancy.", "notes_with_values_in_HSE06_unless_they_name_another_method": ["Some of these results are doubtful; see the notes after them."], "band_gap_eV": {"HSE06": 8.11, "DD-r²SCAN": 10.15, "HISS": 9.45, "r²SCAN": 7.15}, "level_above_valence_band_eV": {"HSE06": 0.99, "DD-r²SCAN": 1.93, "HISS": 1.4, "r²SCAN": 0.42}, "distance_between_the_minima_u½Å": {"HSE06": 1.68, "DD-r²SCAN": 1.75, "HISS": 1.75, "r²SCAN": 1.05}, "longest_move_of_an_atom_Å": {"HSE06": 0.16, "DD-r²SCAN": 0.17, "HISS": 0.17, "r²SCAN": 0.09}, "part_of_each_relaxation_energy_from_ions_beyond_the_cell_eV": 0.39, "states": [{"charge": 0, "net_spin_μB": 1, "structure_in_HSE06": "One Ca lies on a 6-fold site of Al, with 6 O at 2.08 to 2.31 Å.", "relaxation_is_a_rough_one_from_an_extended_curve_in": "HSE06 and r²SCAN", "relaxation_energy_eV": {"HSE06": 1.12, "DD-r²SCAN": 1.42, "HISS": 1.38, "r²SCAN": 0.53}, "phonon_energy_meV": {"HSE06": 53, "DD-r²SCAN": 57, "HISS": 57, "r²SCAN": 38}, "Huang_Rhys_factor": {"HSE06": 17.0, "DD-r²SCAN": 22.0, "HISS": 21.0, "r²SCAN": 7.2}}, {"charge": -1, "net_spin_μB": 0, "structure_in_HSE06": "One Ca lies on a 6-fold site of Al, with 6 O at 2.07 to 2.28 Å.", "relaxation_energy_eV": {"HSE06": 1.69, "DD-r²SCAN": 1.9, "HISS": 1.91, "r²SCAN": 0.92}, "phonon_energy_meV": {"HSE06": 63, "DD-r²SCAN": 65, "HISS": 65, "r²SCAN": 64}, "Huang_Rhys_factor": {"HSE06": 24.0, "DD-r²SCAN": 27.0, "HISS": 27.0, "r²SCAN": 12.0}}], "electron_capture": {"reaction": "Ca_Al(0) + e⁻ → Ca_Al(-1)", "centre": "neutral", "energy_released_eV": {"HSE06": 7.12, "DD-r²SCAN": 8.22, "HISS": 8.05, "r²SCAN": 6.73}, "barrier_rests_on_an_extended_curve_in": "r²SCAN", "barrier_on_the_curves_eV": {"HSE06": "over 2.5", "DD-r²SCAN": "over 2.5", "HISS": "over 2.5", "r²SCAN": "over 2.5"}, "Marcus's_barrier_eV": {"HSE06": "over 2.5", "DD-r²SCAN": "over 2.5", "HISS": "over 2.5", "r²SCAN": "over 2.5"}, "emitted_light_eV": {"HSE06": 5.43, "DD-r²SCAN": 6.32, "HISS": 6.14, "r²SCAN": 5.8}, "its_width_at_0_K_eV": {"HSE06": 0.86, "DD-r²SCAN": 0.91, "HISS": 0.92, "r²SCAN": 0.73}, "absorbed_light_that_frees_the_carrier_eV": {"DD-r²SCAN": 9.64, "HISS": 9.43}, "doubts_on_the_cross_section": "In HSE06 the capture releases over three times its relaxation energy, where one vibration gives far too little, and other routes usually take over.", "direct_multiphonon_cross_section_at_300_K_cm²": {"HSE06": "under 1e-24", "DD-r²SCAN": "under 1e-24", "HISS": "under 1e-24", "r²SCAN": "under 1e-24"}, "in_HSE06": {"coupling_eV_per_u½Å": 0.016, "coupling_taken_at": "Ca_Al(0)", "Sommerfeld_factor_at_300_K": 1.0}}, "hole_capture": {"reaction": "Ca_Al(-1) + h⁺ → Ca_Al(0)", "centre": "attractive", "energy_released_eV": {"HSE06": 0.99, "DD-r²SCAN": 1.93, "HISS": 1.4, "r²SCAN": 0.42}, "barrier_rests_on_an_extended_curve_in": "HSE06, DD-r²SCAN, HISS and r²SCAN", "barrier_on_the_curves_eV": {"HSE06": 0.0, "DD-r²SCAN": 0.08, "HISS": 0.0, "r²SCAN": 0.01}, "Marcus's_barrier_eV": {"HSE06": 0.03, "DD-r²SCAN": 0.01, "HISS": 0.01, "r²SCAN": 0.03}, "emitted_light_eV": {"DD-r²SCAN": 0.51}, "absorbed_light_that_frees_the_carrier_eV": {"HSE06": 2.68, "DD-r²SCAN": 3.83, "HISS": 3.31, "r²SCAN": 1.35}, "doubts_on_the_cross_section": "A value over 2.0e-14 cm² passes what s-wave scattering allows at 300 K, so it only shows that the capture is very fast.", "direct_multiphonon_cross_section_at_300_K_cm²": {"HSE06": 1.3e-13, "DD-r²SCAN": 3.8e-14, "HISS": 1.3e-13, "r²SCAN": 6.6e-14}, "its_range_among_the_hybrids_in_decades": 0.5, "in_HSE06": {"coupling_eV_per_u½Å": 0.035, "coupling_taken_at": "Ca_Al(0)", "Sommerfeld_factor_at_300_K": 15.0, "coefficient_at_300_K_cm³_per_s": 1e-06, "cross_section_cm²": {"150 K": 2.7e-13, "450 K": 8.1e-14}, "its_activation_energy_near_300_K_eV": -0.03}}, "agreement_between_methods": {"the_level_lies": {"in the gap's lower half": "HSE06, DD-r²SCAN, HISS and r²SCAN"}, "the_lower_barrier_on_the_curves_is": {"the hole's": "HSE06, DD-r²SCAN, HISS and r²SCAN"}, "the_electron's_capture_is": {"inverted": "HSE06, DD-r²SCAN, HISS and r²SCAN"}, "the_hole's_capture_is": {"not inverted": "HSE06 and r²SCAN", "inverted": "DD-r²SCAN and HISS"}, "range_of_λ_among_the_hybrids_as_percent_of_its_mean": 16}, "atoms_in_HSE06": {"orbital_that_takes_the_carrier": "By Löwdin's projections at x = 0.5 and one k-point, which can make like atoms differ, it has 42% on O3 (mostly p) and 32% on O8 (mostly p), and 9% on the half of the atoms that is furthest from the defect.", "bonds_and_near_distances_that_change_most_Å_from_0_to_-1": ["O3–O8 2.12 → 2.36", "Al4–O8 1.958 → 1.805", "Al2–O8 2.147 → 2.004", "Al2–O7 1.810 → 1.897", "Al1–O3 1.872 → 1.788", "Al3–O9 1.903 → 1.986", "O3–Ca1 2.147 → 2.073"], "columns": "atom | place at x = 0, in Å from the defect's middle | move to x = 1, in Å | moments at x = 0 and 1, in μB | Bader charges likewise", "nearest_atoms": ["Ca1 | 0.00 0.00 0.00 | 0.03 -0.07 -0.02 | 0.02 0.00 | 1.54 1.53", "O1 | 1.98 -0.20 0.60 | 0.03 0.00 0.00 | 0.00 0.00 | -1.68 -1.68", "O2 | -1.05 -1.69 0.60 | -0.02 -0.02 0.01 | 0.00 0.00 | -1.68 -1.68", "O3 | -0.87 1.87 0.61 | 0.02 -0.16 -0.01 | 0.42 0.00 | -1.32 -1.68", "O4 | -1.51 -0.09 -1.69 | 0.00 -0.02 -0.01 | 0.00 0.00 | -1.69 -1.69", "O5 | 0.76 1.30 -1.71 | 0.00 0.00 0.00 | 0.00 0.00 | -1.69 -1.69", "O6 | 0.82 -1.36 -1.68 | 0.02 -0.02 -0.03 | 0.01 0.00 | -1.68 -1.69", "O7 | 0.95 1.27 2.69 | 0.00 0.03 0.00 | 0.00 0.00 | -1.73 -1.73", "Al1 | -2.46 1.36 1.46 | 0.06 -0.01 -0.04 | 0.01 0.00 | 2.59 2.59", "Al2 | 0.07 2.69 1.99 | -0.07 0.04 -0.11 | 0.01 0.00 | 2.58 2.59", "O8 | -0.74 3.98 0.48 | 0.05 0.08 0.07 | 0.42 0.00 | -1.34 -1.72", "Al3 | -2.42 4.06 -0.34 | 0.08 0.01 0.06 | 0.01 0.00 | 2.59 2.59", "Al4 | 0.05 5.48 1.45 | -0.02 -0.01 -0.05 | 0.01 0.00 | 2.58 2.59", "O9 | -3.83 4.05 -1.62 | 0.01 0.01 0.01 | 0.00 0.00 | -1.73 -1.73"]}, "curves_in_HSE06": {"columns": "x | Q in u½Å | the cell's energy in eV above its own minimum, of Ca_Al(0) | of Ca_Al(-1). Brackets mark a point that the curve leaves out, as one charge's electrons are changing their state there or before it, and a dash one that wasn't obtained.", "points": ["-1.56 | -2.61 | 2.611 | 8.378", "-1.16 | -1.94 | 1.409 | 5.965", "-0.77 | -1.29 | 0.610 | 4.025", "-0.40 | -0.66 | 0.155 | 2.504", "0.00 | 0.00 | 0.000 | 1.295", "0.25 | 0.42 | 0.057 | 0.733", "0.50 | 0.84 | 0.215 | 0.328", "0.75 | 1.26 | 0.430 | 0.083", "1.00 | 1.68 | (0.581) | 0.000", "1.33 | 2.22 | (0.735) | 0.144", "1.66 | 2.79 | – | 0.607", "2.00 | 3.35 | – | 1.409", "2.35 | 3.93 | – | 2.611"]}, "host_crystal": {"primitive_cell_Å": ["-4.7596 0.0000 0.0000", "2.3798 -4.1219 0.0000", "-2.3798 1.3740 4.3321"], "supercell_matrix": [[-2, -3, -1], [0, 2, -1], [3, 0, -1]], "nearest_image_Å": 12.7, "means_over_directions_in_r²SCAN": {"optical_permittivity": 3.1, "static_permittivity": 10.1, "mean_longitudinal_optical_phonon_meV": 108}, "masses_of_one_band_and_valley_in_HSE06": {"electron": {"density_of_states": 0.38, "harmonic_mean": 0.38}, "hole": {"density_of_states": 2.1, "harmonic_mean": 0.9}}}, "notes_on_the_results": {"notes_with_values_in_HSE06_unless_they_name_another_method": ["In HISS the carrier changes its orbital on the defect between the minima. The curves keep to one orbital, so barriers beyond that change are less sure."]}, "run_times": ["HSE06 relaxation and search for lower electronic states in our DFT code, 3 runs (190 atoms): 16 to 20 s each on one H200.", "HSE06 in our DFT code: both charges' relaxations, the points of both curves, and the searches for lower electronic states (190 atoms): 142 s on one H200.", "HSE06 relaxation of the perfect supercell, and band edges in the primitive cell, in our DFT code (190 atoms): 22 s on one H200.", "HSE06 electron–phonon couplings with the band edges in our DFT code (190 atoms): 93 s on one H200.", "DD-r²SCAN in our DFT code: both charges' relaxations, the points of both curves, and the searches for lower electronic states (190 atoms): 230 s on one H200.", "DD-r²SCAN relaxation of the perfect supercell, and band edges in the primitive cell, in our DFT code (190 atoms): 14 s on one H200.", "HISS in our DFT code: both charges' relaxations, the points of both curves, and the searches for lower electronic states (190 atoms): 219 s on one H200.", "HISS relaxation of the perfect supercell, and band edges in the primitive cell, in our DFT code (190 atoms): 28 s on one H200.", "r²SCAN in our DFT code: both charges' relaxations, the points of both curves, and the searches for lower electronic states (190 atoms): 617 s on 32 vCPUs (Intel Xeon).", "r²SCAN relaxation of the perfect supercell, and band edges in the primitive cell, in our DFT code (190 atoms): 12 s on 32 vCPUs (AMD EPYC)."]}